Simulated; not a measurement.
{"formula": "Ti8C5", "space_group": "R-3m", "property": "electron–phonon coupling and superconductivity", "method": {"name": "Harmonic phonons and their coupling to the electrons by linear response in r²SCAN, without spin–orbit coupling, and then the isotropic Eliashberg equations, with an assumed μ* of 0.13, the conventional value (arXiv:cond-mat/9604124), which we take at the phonons' root mean square energy", "program": "dft", "known_error": "In our tests on 39 superconductors it gave 0.3 to 5.5 times the measured transition temperature, and typically 1.3 times, on 20 its λ was typically 1.5 times the value inferred from experiment, and a few metals that hardly superconduct, or don't, got transitions of up to 12 K."}, "notes": ["The mesh of phonons stands for a supercell 12 Å wide. The electrons' smearing of 0.4 eV, with which the phonons were calculated, can hide a weak charge-density wave. For the sums over the Fermi surface, the phonons and their coupling were interpolated onto a much denser mesh.", "A transition temperature of zero means that none was found down to 0.1 K."], "caution": "Some of these results are doubtful; see the notes after them.", "values": {"electron_phonon_coupling_lambda": 0.18, "lambda_by_the_element_that_moves": {"Ti": 0.13, "C": 0.05}, "three_lowest_branches_share_of_lambda_percent": 10, "most_strongly_coupled_share_of_the_zone_that_gives_half_of_lambda_percent": 40, "superconducting_temperature_K": 0.0, "superconducting_temperature_at_other_mu_star_K": {"0.10": 0, "0.16": 0}, "superconducting_temperature_anisotropic_K": 0.0, "sommerfeld_coefficient_with_phonon_enhancement_mJ_per_K2_per_mol_of_formula_units": 11, "states_of_both_spins_at_fermi_level_per_eV_per_atom": 0.3, "plasma_energy_eV": 1.9, "root_mean_square_fermi_speed_1e6_m_per_s": 0.24, "coupling_weighted_logarithmic_mean_phonon_energy_meV": 39, "coupling_weighted_root_mean_square_phonon_energy_meV": 48, "lambda_times_mean_square_phonon_energy_meV2": 400, "phonon_energy_below_which_half_of_lambda_lies_meV": 36, "highest_phonon_energy_meV": 87}, "structure": {"cell": {"a": 6.121, "c": 14.852}, "sites": [["Ti", "6c", 0, 0, 0.2442], ["Ti", "18h", 0.162, 0.838, 0.0877], ["C", "3a", 0, 0, 0], ["C", "3b", 0, 0, 0.5], ["C", "9d", 0.5, 0, 0.5]], "relaxed_in": "r²SCAN", "starting_structure": "a calculated one from the Materials Project"}, "ground_state": {"method": "r²SCAN", "program": "dft", "energy_above_hull_meV_per_atom": 21, "magnetic_order": "none"}, "notes_on_the_results": {"notes": ["The density of states is averaged over much less than 0.1 eV, and a mean over that range differs from it.", "With an eighth of the points on the mesh for the Fermi surface, λ comes out 6% higher. That is usually mostly the coarser mesh's own error, and no error bar. The full mesh's density of states is within 3% of the converged one. The phonons' own mesh wasn't refined.", "The remaining notes are on the crystal's structure and ground state.", "Learned potentials relaxed some other structures of this formula and put them higher, and DFT didn't calculate them, so one may still be lower."]}, "run_times": {"this_property": ["r²SCAN single point, 2 runs (13 atoms): 4 s (4×4×4 k-mesh) and 10 s (8×8×8 k-mesh) on 4 vCPUs (Intel Xeon 6975P-C).", "r²SCAN relaxation (13 atoms, 6×6×6 k-mesh, 2 steps): 12 s on 4 vCPUs (Intel Xeon 6975P-C).", "r²SCAN DFPT electron–phonon coupling with its ground state, Boltzmann resistivity and Eliashberg equations (13 atoms, 6×6×6 k-mesh, 2×2×2 q-mesh, 14×14×14 fine k- and q-mesh): 62 min on 60 vCPUs (Intel Xeon).", "Together these used 62 vCPU-hours."]}}